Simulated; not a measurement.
{"formula": "Sr5(PO4)3Cl", "space_group": "P6_3/m", "property": "lattice thermal conductivity", "of": {"temperature_K": 600}, "method": {"name": "the phonons' Boltzmann equation with three-phonon, four-phonon and isotope scattering, and wave-like tunnelling between branches, on forces from r²SCAN", "program": "The DFT code, phono3py 4.13 and FourPhonon 1.3, with our own scripts for the force constants", "known_error": "In our tests near 300 K, some in PBEsol, crystals that were too anharmonic for this method or had imaginary modes came out at 0.3 to 4 times the measured value."}, "notes": ["An element's sites are numbered in the order in which the structure lists them.", "Wavevectors q are in the reciprocal axes of the conventional cell.", "The remaining notes are on the crystal's structure and ground state.", "The gap in r²SCAN is typically 20 to 30% too narrow, by our tests."], "caution": "Some of these results are doubtful; see the notes after them.", "structure": {"cell": {"a": 9.898, "c": 7.191}, "sites": [["Sr", "4f", "1/3", "2/3", 0.0012], ["Sr", "6h", 0.008, 0.2572, 0.25], ["P", "6h", 0.4073, 0.3721, 0.25], ["O", "6h", 0.1435, 0.6622, 0.25], ["O", "6h", 0.533, 0.1209, 0.25], ["O", "12i", 0.0894, 0.3561, 0.5763], ["Cl", "2b", 0, 0, 0]], "relaxed_in": "r²SCAN", "starting_structure": "a measured one from the Crystallography Open Database"}, "values": {"conductivity_W_per_m_K": null}, "ground_state": {"method": "r²SCAN", "program": "dft", "energy_above_hull_meV_per_atom": 0, "magnetic_order": "none"}, "notes_on_the_results": {"notes": ["The conductivity isn't settled, since at 600 K the calculated widths of its phonons are on average 12.3% of their frequencies, and we trust this perturbation theory only up to 8%. Without four-phonon scattering, whose calculated rates are unsure once they are so high, the mean width would be 6.8%. The fitted force constants give no imaginary phonon.", "The solution itself came to 0.86 W/(m K), as a mean over directions. That and the figures below may be far off, and count as no values. In our tests, crystals that were too anharmonic mostly came out at 0.4 to 0.9 times their measured conductivities, but CuI at 4 times. The force constants were fitted to the forces in 34 randomly displaced supercells, with Born charges found by perturbation theory with r²SCAN.", "By direction, the solution came to 0.83 W/(m K) in the plane of a and b, and 0.93 along c.", "The heat capacity is 2.54 MJ/(m³ K). In displacements as large as classical thermal motion's, the cubic forces are 20% of the harmonic ones. The strongest bonds set that figure, which says little of a loosely held atom. Over all the modes, most of which carry little heat, the phonons' widths are on average 12.3% of their frequencies, and would be 6.8% without four-phonon scattering. Four-phonon collisions make 31% of the scattering of those that carry the heat.", "Half of the heat is carried by phonons below 47 cm⁻¹, and nine tenths below 185, in a spectrum that reaches 1101 and whose widest gap runs from 597 to 942. Half is carried by free paths of over 3.7 nm, in modes that hold 0.38% of the heat capacity. Half is carried by phonons that are faster than 2.8 km/s, and half by those that live longer than 1.3 ps. These medians follow whichever modes still carry the heat, so more scattering can raise them.", "By frequency, in steps of 50 cm⁻¹ from zero, the shares of the heat are 55, 24, 8, 4, 2, 1, 0, 0 and 1%, with 4% above 450. By branch, counted from the lowest at each wavevector, the first 6 carry 29, 32, 12, 2, 0 and 0%, and the other 120 together 25%.", "These are the 8 modes with the largest shares of the heat on this mesh of 125 wavevectors, each with its number of equivalent wavevectors, its frequency, speed and lifetime, and their joint share: branch 2 at q = (1/5, 0, 0), ×6, 25 cm⁻¹, 3.0 km/s, 7.6 ps, 12.8%; branch 1 at q = (1/5, 0, 0), ×6, 24 cm⁻¹, 3.1 km/s, 6.2 ps, 10.8%; branch 3 at q = (0, 0, 1/5), ×2, 57 cm⁻¹, 5.8 km/s, 2.4 ps, 7.0%; branch 1 at q = (1/5, 0, 1/5), ×12, 37 cm⁻¹, 2.9 km/s, 2.1 ps, 6.4%; branch 2 at q = (1/5, 0, 1/5), ×12, 38 cm⁻¹, 2.9 km/s, 1.3 ps, 4.2%; branch 2 at q = (1/5, 1/5, 0), ×6, 42 cm⁻¹, 2.9 km/s, 2.8 ps, 3.5%; branch 3 at q = (1/5, 0, 0), ×6, 41 cm⁻¹, 5.0 km/s, 0.73 ps, 3.4%; branch 2 at q = (1/5, 1/5, 1/5), ×12, 50 cm⁻¹, 2.7 km/s, 1.3 ps, 2.8%. The modes nearest Γ also stand for the longer waves that the mesh misses, so their shares, and those of the lowest frequencies, depend on the mesh. The four-phonon rates are sampled at random, so the lifetime and share of a mode that is scattered mostly that way can be far off.", "It would be 24% higher without four-phonon scattering, the same with one isotope of each element, and the same by relaxation times, which treat every collision as resisting the flow. Tunnelling between modes gives 67% of it, or 0.57 W/(m K), which is left out of the shares of the heat above. Our own correction for the longest sound waves, which phono3py's mesh samples poorly, gives 7% of the conductivity. In grains of 100 nm, whose walls scatter every phonon, it is 0.83 W/(m K), or 97% as much. That includes 0.57 W/(m K) of tunnelling, which was calculated again with the walls' scattering added to the modes' widths. Of the heat in those grains, tunnelling aside, half is carried below 49 cm⁻¹ and nine tenths below 196, and the lowest three branches carry 71%. With tunnelling, the conductivity within such a grain is 0.80 W/(m K) along a, 0.80 along b and 0.91 along c. Tunnelling isn't calculated again for the mean values without four-phonon scattering and with one isotope of each element, but is held at 0.57 W/(m K).", "By the fitted force constants, the lowest optical mode at Γ is 71 cm⁻¹, with 56% of its kinetic energy on Sr (40% on Sr1 and 16% on Sr2) and 41% on O (29% on O3); and the lowest mode of the waves that double the cell, at M, is 52 cm⁻¹, moving the atoms mostly perpendicular to c, with 64% of its kinetic energy on Sr (36% on Sr1 and 28% on Sr2), 25% on O and 11% on P. A mode can be low because its atoms are heavy, so these shares needn't show which atom is held most loosely.", "At 600 K its phonons are strongly damped. Heat then also shifts their frequencies, which is left out, and can change the value by a third or more.", "A separate calculation of its harmonic spectrum, by frozen waves, found no imaginary mode at its own wavevectors."]}, "run_times": {"this_property": ["Drawing of randomly displaced supercells: 3 s on 4 vCPUs (AMD EPYC).", "r²SCAN single point, 38 runs: from 11 s (126 atoms, 2 k-points) to 42 s (210 atoms, 2 k-points) on 16 vCPUs, summing to 14 min.", "r²SCAN DFPT permittivity and Born charges with their ground state (42 atoms, 36 k-points, further k-points of its own for the field's response): 31 s on 16 vCPUs (AMD EPYC).", "phono3py and FourPhonon, phonon Boltzmann transport with three-phonon scattering and randomly sampled four-phonon processes, after a fit of force constants to given forces (42 atoms, 125 three-phonon q-points): 7.4 min on 16 vCPUs (AMD EPYC).", "Together these used 5.9 vCPU-hours."]}}